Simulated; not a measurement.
{"formula": "RuBr2Cl2", "space_group": "Cmmm", "property": "orbital make-up of the electronic states", "method": {"name": "r²SCAN+rVV10, with Löwdin's projections of the states", "program": "our DFT code", "known_error": "In our tests on 61 crystals, our DFT code and VASP agreed within 0.05 eV on a centre and 1 point on a share nine times in ten, but another choice of orbitals often changes a share by 10 to 60% of itself, and typically moves a centre by 0.1 eV, or by 0.3 for an early metal's d and 0.7 for a metal's p."}, "notes": ["Our DFT code projects the states on free atoms' orbitals, made orthogonal by Löwdin's method, and our own script averages over energy, so counts and shares are approximate.", "A shell's centre is the mean energy of the middle 80% of its filled states, over all its element's atoms, and its marks are the means around their 10% and 90% points. Its count includes its share of the bonds, so a formally empty shell has one too.", "Energies are from the valence-band top, and states are counted down to −12 eV, or −17 for Br 4p and Cl 3p. A shell may have gaps between its marks, so its centre is a mean and needn't be a level. Weight in a distant band can pull a mark far out, and the centre too.", "The shares of the highest filled and the lowest empty state are means over any states that are degenerate with them. Those within 0.3 eV can differ, since a flatter band nearby can outweigh that state.", "The rest of the states lies in shells that aren't named, such as most elements' outer s, or in no orbital, as between the atoms. Most metals' empty p shells aren't projected on, so their neighbours' counts and shares take in part of that weight.", "These states are calculated without spin–orbit coupling, which would split Br 4p.", "The remaining notes are on the crystal's structure and ground state.", "Without a U, the gap in r²SCAN+rVV10 of a compound with moments on an open d shell can be several times too narrow.", "r²SCAN+rVV10 can choose the wrong magnetic order, or give one to a crystal that really has none."], "caution": "The crystal's structure or ground state is in some doubt; see the notes after the results.", "values": {"filled_shells": {"Ru 4d": {"electrons_per_atom": 6.5, "centre_eV": -2.89, "lower_mark_eV": -4.8, "upper_mark_eV": -0.5}, "Br 4p": {"electrons_per_atom": 5.1, "centre_eV": -2.7, "lower_mark_eV": -4.7, "upper_mark_eV": -0.7}, "Cl 3p": {"electrons_per_atom": 5.3, "centre_eV": -2.36, "lower_mark_eV": -4.7, "upper_mark_eV": -0.7}}, "shares_within_0.3_eV_of_the_valence_band_top_percent": {"Ru 4d": 56, "Br 4p": 28, "Cl 3p": 15, "the rest": 1}, "shares_within_0.3_eV_of_the_conduction_band_bottom_percent": {"Ru 4d": 64, "Cl 3p": 26, "Br 4p": 9, "the rest": 1}, "shares_of_the_highest_filled_state_percent": {"Ru 4d": 54, "Br 4p": 30, "Cl 3p": 16, "the rest": 1}, "shares_of_the_lowest_empty_state_percent": {"Ru 4d": 68, "Cl 3p": 21, "Br 4p": 9, "the rest": 2}}, "structure": {"cell": {"a": 7.891, "b": 8.569, "c": 3.702}, "sites": [["Ru", "2a", 0, 0, 0], ["Br", "4j", 0, 0.199, 0.5], ["Cl", "4g", 0.2866, 0, 0]], "relaxed_in": "r²SCAN+rVV10", "starting_structure": "a calculated one, made by putting other elements into a structure from the Materials Project or the Crystallography Open Database and relaxing it with the learned potential PET-OMat"}, "ground_state": {"method": "r²SCAN+rVV10", "program": "our DFT code", "energy_above_hull_meV_per_atom": 0, "magnetic_order": "antiferromagnetic"}, "notes_on_the_results": {"notes": ["The remaining notes are on the crystal's structure and ground state.", "The ground state leaves out spin–orbit coupling, which is strong on Ru, and can change or remove the moments, and with them the order and any gap."]}, "run_times": {"this_property": ["Our DFT code, r²SCAN+rVV10 single point with density of states (10 atoms, 128 k-points, 735-point k-mesh for the density of states, spin-polarised): 32 s on 16 vCPUs (Intel Xeon)."]}}